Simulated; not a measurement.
{"formula": "Sr14Nb6O29", "space_group": "P1", "property": "band gap under pressure", "method": {"name": "r²SCAN, from cells of slightly less and more volume with the shape and atoms relaxed, at 0 K", "program": "dft", "known_error": "In our tests of r²SCAN on nine mostly stiff crystals without moments, the gap's dE/d ln V was on average 1.0 eV from the measured one and its dE/dP 7 meV per GPa, though a soft crystal's error per GPa can be many times that."}, "notes": ["The remaining notes are on the crystal's structure and ground state.", "In a wide-gap oxide of Ti, V, Nb, Ta, Mo or W, the gap in r²SCAN is typically 0 to 15% below the measured edge of absorption, by our tests."], "caution": "Some of these results are doubtful; see the notes after them.", "structure": {"cell": {"a": 6.013, "b": 6.001, "c": 24.527, "alpha": 87.3, "beta": 85.2, "gamma": 60.52}, "sites": [["Sr", "1a", 0, 0, 0], ["Sr", "1a", 0.0072, 0.0224, 0.8576], ["Sr", "1a", 0.1555, 1.0636, 0.5353], ["Sr", "1a", 0.2407, 1.0328, 0.3918], ["Sr", "1a", 0.3579, 0.348, 0.7596], ["Sr", "1a", 0.3349, 0.3564, 0.0257], ["Sr", "1a", 0.4938, 0.3772, 0.6133], ["Sr", "1a", 0.5151, 0.3961, 0.4709], ["Sr", "1a", 0.6158, 0.8836, 0.2366], ["Sr", "1a", 0.7125, 0.6611, 0.7815], ["Sr", "1a", 0.658, 0.6844, 0.9207], ["Sr", "1a", 0.7956, 0.7424, 0.6363], ["Sr", "1a", 0.927, 0.6932, 0.376], ["Sr", "1a", 1.003, 0.1423, 0.1579], ["Nb", "1a", 0.1595, 0.9606, 0.697], ["Nb", "1a", 0.3346, 0.3474, 0.8919], ["Nb", "1a", 0.363, 0.5188, 0.1893], ["Nb", "1a", 0.6316, 0.6655, 0.0793], ["Nb", "1a", 0.5966, 0.3721, 0.3118], ["Nb", "1a", 0.8448, 0.7229, 0.5046], ["O", "1a", 0.0381, 0.4478, 0.8468], ["O", "1a", 0.0302, 0.7588, 0.2022], ["O", "1a", 0.1015, 0.632, 0.9435], ["O", "1a", 0.0863, 0.4073, 0.4581], ["O", "1a", 0.1397, 0.6373, 0.5509], ["O", "1a", 0.022, 0.1691, 0.7589], ["O", "1a", 0.3903, 0.1067, 0.677], ["O", "1a", 0.2462, 0.1122, 0.9342], ["O", "1a", 0.3084, 0.6517, 0.109], ["O", "1a", 0.3311, 0.2319, 0.1774], ["O", "1a", 0.3658, 0.6709, 0.2682], ["O", "1a", 0.4194, 0.5853, 0.8442], ["O", "1a", 0.3854, 0.562, 0.3737], ["O", "1a", 0.475, 0.6887, 0.0146], ["O", "1a", 0.4886, 0.6318, 0.6965], ["O", "1a", 0.569, 0.0521, 0.8396], ["O", "1a", 0.5704, 0.7949, 0.4551], ["O", "1a", 0.5851, 1.0643, 0.3311], ["O", "1a", 0.6387, 0.2495, 0.9368], ["O", "1a", 0.6025, 1.025, 0.5502], ["O", "1a", 0.6494, 0.6025, 0.1608], ["O", "1a", 0.6724, 0.2544, 0.2334], ["O", "1a", 0.6738, 0.9506, 0.0676], ["O", "1a", 0.7461, 0.5044, 0.5517], ["O", "1a", 0.9374, 0.353, 0.0646], ["O", "1a", 0.9018, 0.3543, 0.3273], ["O", "1a", 1.008, 0.7375, 0.7187], ["O", "1a", 0.9727, 0.0716, 0.6346], ["O", "1a", 0.9404, 0.9518, 0.456]], "relaxed_in": "r²SCAN", "starting_structure": "a calculated one from the Materials Project"}, "values": {"gap_slope_with_pressure_meV_per_GPa": null, "gap_slope_with_log_volume_eV": null, "least_direct_gap_slope_with_log_volume_eV": null, "hydrostatic_bulk_modulus_GPa": null}, "ground_state": {"method": "r²SCAN", "program": "dft", "energy_above_hull_meV_per_atom": 56, "band_gap_eV": 3.79, "magnetic_order": "none"}, "notes_on_the_results": {"notes": ["Under pressure the structure rearranges, with atoms moving by up to 1.68 Å, so the numbers that follow may be far off, and don't count as results. With 2% less and more volume (steps of 0.02 in ln V), and the shape and atoms relaxed, the pressure changes by +1.70 and −1.65 GPa, which is a bulk modulus of 83.8 GPa. Each 1% of volume changes a by 0.35%, b by 0.56% and c by 0.22%, and the angles too. The r²SCAN gap changes by +33 meV when squeezed and by +137 meV when stretched. Those make no single slope. The squeezed side alone gives a dE/d ln V of −1.66 eV and the stretched side 6.87, and neither counts as a result. The least direct gap changes by +62 meV when squeezed and by +142 meV when stretched. Those make no single slope. The squeezed side alone gives a dE/d ln V of −3.11 eV and the stretched side 7.12, and neither counts as a result.", "A small strain leads to a lower energy, so the structure may be unstable, and these results are for it with its symmetry kept.", "The remaining notes are on the crystal's structure and ground state.", "The crystal's relaxation moved far from the starting structure."]}, "run_times": {"this_property": ["r²SCAN relaxation in a fixed cell, 11 runs (49 atoms, 60 k-points): from 2.8 min (3 steps) to 16 min (16 steps) on 16 vCPUs, summing to 76 min.", "r²SCAN single point with band energies, 3 runs (49 atoms, 16 k-points, bands at 40 k-points): 32 s to 2.0 min each on 16 vCPUs, summing to 3.2 min.", "Together these used 21 vCPU-hours."]}}